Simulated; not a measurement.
{"formula": "Ca6Mg3Al", "space_group": "P2_1/m", "property": "Bader charges", "method": {"name": "r²SCAN, with Bader's analysis of the density", "program": "our DFT code", "known_error": "In our tests on over 100 crystals, our DFT code's and VASP's mean charges of an element differed by 0.01 e in the median, and by about 0.3 e at most, in perchlorates, where our DFT code's match a calculation with all the electrons."}, "notes": ["Sites are numbered by element in the order of the structure's list, and are given only where an element's atoms differ by 0.05 e or more.", "A Bader charge is not an oxidation state: in a salt it's usually smaller, and in an alloy it also counts how the atoms share the space.", "Our own script averages the atoms' charges, and gives any maximum of the density on a bond between two like atoms of a non-metal or metalloid to those atoms.", "Electrons between the atoms, as in an electride, count as an atom's unless the density has a maximum there."], "values": {"mean_charges_e": {"Ca": 1.17, "Mg": -1.48, "Al": -2.55}, "charges_of_unlike_sites_e": {"Ca1": 1.16, "Ca2": 1.24, "Ca3": 1.06, "Ca4": 1.14, "Ca5": 1.23, "Ca6": 1.16, "Mg1": -1.25, "Mg2": -1.95, "Mg3": -1.26}, "mean_basin_volumes_Å3": {"Ca": 19.1, "Mg": 49.8, "Al": 57.2}}, "structure": {"cell": {"a": 9.667, "b": 5.668, "c": 12.387, "beta": 108.79}, "sites": [["Ca", "2e", 0.0209, 0.25, 0.4107], ["Ca", "2e", 0.273, 0.25, 0.9997], ["Ca", "2e", 0.3558, 0.25, 0.3199], ["Ca", "2e", 0.4039, 0.25, 0.6282], ["Ca", "2e", 0.6436, 0.25, 0.1757], ["Ca", "2e", 0.8477, 0.25, 0.8349], ["Mg", "2e", 0.1103, 0.25, 0.7194], ["Mg", "2e", 0.7373, 0.25, 0.5309], ["Mg", "2e", 0.9565, 0.25, 0.1209], ["Al", "2e", 0.5568, 0.25, 0.8918]], "relaxed_in": "r²SCAN", "starting_structure": "a calculated one from the Alexandria database"}, "ground_state": {"method": "r²SCAN", "program": "our DFT code", "energy_above_hull_meV_per_atom": 51, "magnetic_order": "none"}, "run_times": {"this_property": ["Our DFT code, r²SCAN single point with Bader charges (20 atoms, 144 k-points): 39 s on 16 vCPUs (Intel Xeon)."]}}